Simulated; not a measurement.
{"formula": "GeAs4Se8", "space_group": "F-43m", "property": "second-order optical susceptibility", "method": {"name": "r²SCAN perturbation theory to third order, for the electrons at low frequency with the ions held, on the structure from r²SCAN+rVV10", "program": "The DFT code, with our own scripts for the figures over directions", "known_error": "In our tests on CdTe, ZnGeP₂, GaAs and ZnO, whose gaps in r²SCAN are under 1.5 eV, the largest entries were 1.2, 1.2, 1.35 and 3.2 times those measured with infrared light (ZnO's by Zu et al., arXiv:2304.14532), and a smaller entry was far rougher."}, "notes": ["The response has local fields but no excitons, and keeps r²SCAN's own gap, which is about 0.9 eV on its k-mesh, though a mesh can miss the band edges.", "d is half of χ⁽²⁾, in Voigt's notation with x, y and z along a, b and c. Symmetry, and Kleinman's at low frequency, gives the entries that aren't listed, and all change sign in the inverted crystal.", "A powder's d is Kurtz and Perry's root mean square over orientations, which ignores phase matching. The largest d is a size, without its sign.", "A direction in square brackets is a lattice vector's."], "caution": "The crystal's structure or ground state is in some doubt; see the notes after the results.", "structure": {"cell": {"a": 10.975}, "sites": [["Ge", "4a", 0, 0, 0], ["As", "16e", 0.3858, 0.3858, 0.3858], ["Se", "16e", 0.1243, 0.1243, 0.1243], ["Se", "16e", 0.6191, 0.6191, 0.6191]], "relaxed_in": "r²SCAN+rVV10", "starting_structure": "a calculated one from the Open Quantum Materials Database"}, "values": {"powder_d_pm_per_V": 44.0, "largest_d_with_pump_and_harmonic_polarised_alike_pm_per_V": 60.2, "light_polarised_for_that_d": "along [111]", "d_pm_per_V": {"d14": -52.1}, "refractive_index": 3.718, "miller_ratio_pm_per_V": 0.021}, "ground_state": {"method": "r²SCAN+rVV10", "program": "dft", "energy_above_hull_meV_per_atom": 47, "magnetic_order": "none"}, "notes_on_the_results": {"notes": ["Miller's ratio is the powder's d over the cube of the mean linear susceptibility. The run bounds its own numerical error at 0.02 pm/V in an entry of d.", "The remaining notes are on the crystal's structure and ground state.", "At its size, the gap in r²SCAN+rVV10 is typically 20 to 40% too narrow, by our tests, and can be under half the real one."]}, "run_times": {"this_property": ["r²SCAN DFPT Raman tensors and χ⁽²⁾ with their ground state (13 atoms, 3×3×3 k-mesh, 6×6×6 k-mesh for the density and further k-points of its own for the field's response): 10 min on 16 vCPUs (Intel Xeon)."]}}